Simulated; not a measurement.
{"formula": "GeO2", "space_group": "P3_121", "property": "relaxed structure and ground state", "method": {"name": "AM05", "program": "VASP 6.6.1", "in_general": "The crystal is relaxed with density functional theory in VASP, a plane-wave PAW code, using AM05, a GGA functional, with spin. DFT starts from a learned potential's guess (PET-MAD or PET-OMat) where that lies near the starting structure, and from the starting structure too where the guess goes far. A few collinear magnetic orders are tried wherever a moment survives, and the relaxation keeps the starting symmetry unless such an order lowers it. All this is at 0 K, for perfectly ordered crystals, without zero-point energy, spin–orbit coupling, a Hubbard U or long-range dispersion forces. VASP gives the energies, forces and stresses, and our own optimiser moves the atoms and the cell, with the stress corrected for the finite cutoff."}, "structure": {"cell": {"a": 5.05, "c": 5.712}, "sites": [["Ge", "3a", 0.4559, 0, "1/3"], ["O", "6c", 0.1006, 0.7025, 0.4256]], "relaxed_in": "AM05", "starting_structure": "a measured one from the Crystallography Open Database", "before_relaxation": {"space_group": "P3_121", "cell": {"a": 4.989, "c": 5.653}, "sites": [["Ge", "3a", 0.4512, 0, "1/3"], ["O", "6c", 0.0952, 0.6978, 0.4238]]}}, "values": {"volume_Å3_per_atom": 14.02, "density_g_per_cm3": 4.13, "band_gap_eV": 3.52, "least_direct_gap_eV": 3.6, "magnetic_order": "none"}, "measured": ["Measured at 298 K: a = 4.989 Å and c = 5.653 Å (Lignie et al., Journal of Applied Crystallography, 2012; COD 2300365). The relaxed volume is 3.5% larger. In the measured cell, the relaxed fractional coordinates put every atom within 0.03 Å of its measured place."], "notes_on_the_results": {"notes": ["Relaxed GeO₂: space group P3_121, 9 atoms in the primitive cell, 14.02 Å³ per atom, 4.13 g/cm³", "Neighbours: Ge has 4 O at 1.75 Å [GeO₄ tetrahedron, angles 107 to 113°]. O has 2 Ge at 1.75 Å (131° apart). The shortest Ge–Ge distance is 3.19 Å.", "Elemental O couldn't be calculated in AM05, so there is no formation energy.", "Magnetism: no moments survive from a start with parallel spins.", "Band gap (AM05): 3.52 eV, indirect, from K to Γ. The least direct gap is 3.60 eV, at Γ."]}, "run_times": {"this_calculation": ["VASP, AM05 single point, 2 runs (9 atoms): 29 s (4×4×4 k-mesh, spin-polarised, light settings) and 33 s (180 k-points) on 16 vCPUs.", "The learned potential PET-OMat, finite-difference Hessian to precondition DFT's relaxation (9 atoms): 10 s on 4 vCPUs (AMD EPYC).", "VASP, AM05 relaxation (9 atoms, 4×4×4 k-mesh, 3 steps): 74 s on 16 vCPUs (Intel Xeon).", "VASP, AM05 single point with band energies (9 atoms, 100 k-points, bands at 92 k-points): 62 s on 16 vCPUs (AMD EPYC).", "Together these used 53 vCPU-minutes."]}}